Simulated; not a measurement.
{"formula": "Hf4IrAu", "space_group": "P4/mmm", "property": "optical response and colour of a metal", "method": {"name": "r²SCAN", "program": "dft", "known_error": "In our tests on 21 metals, its reflectance near 633 nm missed the measured one by 4 percentage points in the median, but by 19 to 28 in copper, TiN and AuAl₂, and in an earlier test by 38 in VN."}, "notes": ["The spectrum is that of independent particles, without local fields or spin–orbit coupling. The free electrons' damping isn't calculated, but taken as 0.1 eV. The transitions between bands are smeared by 0.1 eV, and their lifetimes, which would smooth peaks and dips, are left out.", "A reflectance is a flat surface's at normal incidence, and the colour is that of its mirror reflection in daylight. They and ε are means over polarisations. The film is free-standing and has that mean ε, and the sunlight is AM1.5G. The sphere is far smaller than the wavelength, and a value for a range is a mean over photon energy. The dip is the lowest clear local minimum from 390 to 750 nm, and its place is only rough.", "The lowest plasmon is taken as the first energy at which ε₁ rises through zero with an ε₂ under 2, or under 5 if that zero is sharp. The strongest peak of energy loss can lie far higher. Over 8 eV ε₁ often grazes zero, so the plasmon can be many eV wide, and another zero could have counted. Its energy hasn't been tested against measurement."], "values": {"unscreened_plasma_energy_of_free_electrons_eV": 3.72, "least_unscreened_plasma_energy_over_polarisations_eV": 2.52, "polarisation_of_plasmon_and_onset": "across c", "lowest_plasmon_eV": 13.83, "interband_onset_eV": null, "reflectance_percent": {"450 nm": 49, "550 nm": 52, "633 nm": 52, "650 nm": 51}, "permittivity_at_633_nm": {"ε1": 2.6, "ε2": 20}, "dip_in_reflectance": {"wavelength_nm": 410, "reflectance_percent": 48}, "interband_ε2": {"0.5 eV": 44, "0.75 eV": 47, "1 eV": 37, "1.25 eV": 25, "1.5 eV": 27, "2 eV": 20, "3 eV": 16, "5 eV": 11}, "colour_CIELAB": {"L*": 77, "a*": 0, "b*": 3, "C*": 3}, "sunlight_absorbed_by_an_opaque_piece_percent": 43, "daylight_through_a_10_nm_film_percent": 23, "width_of_hyperbolic_range_eV": 0.0, "absorption_of_a_small_sphere_in_water_um2_per_um3": {"400 to 700 nm": 13, "700 to 1350 nm": 5.4}, "mean_interband_ε2_from_800_to_2500_nm": 36}, "structure": {"cell": {"a": 3.237, "c": 11.183}, "sites": [["Hf", "2g", 0, 0, 0.3315], ["Hf", "2h", 0.5, 0.5, 0.1491], ["Ir", "1a", 0, 0, 0], ["Au", "1d", 0.5, 0.5, 0.5]], "relaxed_in": "r²SCAN", "starting_structure": "a guess, made by putting other elements into a structure that a learned potential had relaxed, and scaling its cell"}, "ground_state": {"method": "r²SCAN", "program": "dft", "energy_above_hull_meV_per_atom": 50, "magnetic_order": "none"}, "notes_on_the_results": {"notes": ["The free electrons' plasma energy is 3.72 eV (4.2 across c and 2.5 along c). The plasmon is given for light polarised across c, where the crystal conducts best. That polarisation's ε₁ first rises through zero at 1.23 eV, but with an ε₂ of 21 that is too damped to count as a plasmon. The lowest zero that is sharp, or has little loss, is the plasmon at 13.83 eV.", "Up to 8 eV, the mean ε₂ of the transitions between bands has a local peak of 12 at 4.6 eV. For light polarised across c, the ε₂ of the transitions between bands is already over 1 at 0.3 eV, the lowest energy that is looked at, so no onset is given. A clear window, in which it stays under 1 just above the plasmon, is looked for only where the plasmon lies under 5 eV.", "At 633 nm, by axis, ε is 7.9 + 17i across c and −8.0 + 25i along c. Depending on the polarisation, it reflects 46% across c and 64% along c, a contrast of 17 points by the unrounded values.", "Between 0.5 and 5 eV, a small sphere of it in water absorbs with its most prominent peak at 3.86 eV, where its cross-section for each volume is 41 μm² per μm³ and ε is −0.16 + 6.2i for the polarisation that absorbs most. The sphere's plasmon needs ε₁ near −3.5 and a small ε₂.", "From 1.75 eV to 2.60 eV, ε₁ is negative for one polarisation and positive for another, and that is the widest of several such stretches. But to count as hyperbolic it has to be larger in size than ε₂ in both, and no such range is 0.05 eV wide. Within that stretch it comes nearest at 2.04 eV, where ε is 8.0 + 20i across c and −8.0 + 21i along c."]}, "run_times": {"this_property": ["r²SCAN single point with independent-particle optics (6 atoms, 484 k-points, 242-point k-mesh for the optics, 132 bands, k·p interpolation between the k-points): 95 s on 4 vCPUs (AMD EPYC)."]}}